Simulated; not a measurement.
{"formula": "La5As4N", "space_group": "I4", "property": "relaxed structure and formation energy", "method": {"name": "r²SCAN+rVV10", "program": "dft"}, "notes": ["A learned potential took the relaxation's first steps, and DFT finished it. No distortion of lower symmetry was looked for, except any that an order of spins or orbitals brings, so the crystal may be unstable against one.", "The hull is built from a list of measured and predicted phases of these elements, in the same method. Most of those were relaxed by a learned potential and then loosely by DFT, which in a few left the potential's cell as it was.", "A label such as La1 counts that element's sites, in the structure's order.", "The formation energy is relative to double hcp La, grey As and N₂ molecules.", "Our list of phases has no other structure of this formula, so none was compared."], "caution": "Some of these results are doubtful; see the notes after them.", "values": {"formation_energy_eV_per_atom": -1.684, "energy_above_hull_meV_per_atom": 102, "cohesive_energy_eV_per_atom": 5.5, "band_gap_eV": 0.18, "gap_is_direct": false, "least_direct_gap_eV": 0.38, "density_g_per_cm3": 6.09, "volume_Å3_per_atom": 27.47, "magnetic_order": "none", "dimensions_of_bonding": 3, "is_polar": true, "nearest_neighbours_Å": {"La–N": 2.33, "La–As": 3.0}, "neighbours": {"La1": "1 N at 2.33 Å, 4 As at 3.02 Å and 4 La at 3.90 Å [LaNAs₄ square pyramid]", "La2": "1 N at 2.81 Å, 5 As at 3.00 to 3.15 Å and 3 La (1 at 3.90 and 2 at 3.93 Å) [LaNAs₅ octahedron, angles 85 to 102°]", "As": "6 La at 3.00 to 3.15 Å", "N": "5 La (1 at 2.33 and 4 at 2.81 Å)"}, "lowest_mixture_of_other_formulas": [{"formula": "LaAs", "space_group": "Fm-3m", "share_of_atoms": 0.8, "formation_energy_eV_per_atom": -1.834, "structure_is_from": "the Materials Project"}, {"formula": "LaN", "space_group": "I4mm", "share_of_atoms": 0.2, "formation_energy_eV_per_atom": -1.593, "structure_is_from": "our own calculations"}], "energy_above_that_mixture_meV_per_atom": 102}, "structure": {"cell": {"a": 9.461, "c": 6.138}, "sites": [["La", "2a", 0, 0, 0], ["La", "8c", 0.0923, 0.2788, 0.4454], ["As", "8c", 0.0946, 0.3019, 0.9398], ["N", "2a", 0, 0, 0.3797]], "relaxed_in": "r²SCAN+rVV10", "before_relaxation": {"source": "a calculated one from the Alexandria database", "space_group": "I4", "cell": {"a": 9.494, "c": 6.164}, "sites": [["La", "2a", 0, 0, 0], ["La", "8c", 0.0927, 0.2788, 0.4439], ["As", "8c", 0.0947, 0.3024, 0.9387], ["N", "2a", 0, 0, 0.3759]]}}, "notes_on_the_results": {"notes": ["With a gap as narrow as this crystal's, r²SCAN+rVV10 can put the wrong valley lowest, as it does in Ge.", "Through its 4 As and 1 N, La1 shares edges with 8 La, and corners with 8 La (La–As–La 93 to 170°). Through its 5 As and 1 N, La2 shares edges with 11 La, and corners with 7 La (La–As/N–La 93 to 176°).", "The LaN in the mixture lies 10 meV per atom below a measured form, which is in space group Fm-3m (COD 1537959).", "No moments survive from a start with parallel spins.", "The band gap is indirect, from Γ to the zone-boundary point k = (1, 0, 0). The least direct gap lies at the zone-boundary point k = (1, 0, 0). Here k is in the reciprocal axes of the conventional cell.", "In r²SCAN+rVV10, a gap as narrow as this crystal's is often half the real one, or less."], "on_the_method": {"known_error": "On compounds with a large volume per atom in our tests, it missed measured formation enthalpies by 0.06 eV per atom and volumes by 1.7% on average. Its competing phases and elements may have used any of our builds. Put on one zero, their energies agreed within 0.13 meV per atom in nine of ten, but about one magnetic run in fifty ended in another state."}}, "run_times": {"relaxation_and_ground_state": ["The learned potential PET-MAD, first guess at the structure, which DFT may not use (10 atoms): 28 s on 4 vCPUs (AMD EPYC).", "r²SCAN+rVV10 single point, 5 runs (10 atoms): from 12 s (32 k-points, spin-polarised) to 44 s (192 k-points) on 4 vCPUs, summing to 1.8 min.", "r²SCAN+rVV10 relaxation (10 atoms, 81 k-points, 6 steps): 7 s on 16 vCPUs (AMD EPYC).", "r²SCAN+rVV10 single point with band energies (10 atoms, 96 k-points, bands at 60 k-points): 9 s on 16 vCPUs (AMD EPYC).", "r²SCAN+rVV10 single point with band energies (10 atoms, 96 k-points, bands at 6 k-points): 25 s on 4 vCPUs (Intel Xeon).", "Together these used 15 vCPU-minutes."]}}